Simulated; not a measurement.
{"formula": "AgMg2InS4", "space_group": "I-42m", "property": "lattice thermal conductivity", "of": {"temperature_K": 600}, "method": {"name": "the phonons' Boltzmann equation with three-phonon, four-phonon and isotope scattering, and wave-like tunnelling between branches, on forces from r²SCAN", "program": "The DFT code, phono3py 4.13 and FourPhonon 1.3, with our own scripts for the force constants", "known_error": "In our tests near 300 K, some in PBEsol, crystals that were too anharmonic for this method or had imaginary modes came out at 0.3 to 4 times the measured value."}, "notes": ["The crystal is taken as perfectly ordered, and any mixing of its elements on one kind of site, as in a solid solution, would usually lower the conductivity, and greatly if their masses differ widely.", "Wavevectors q are in the reciprocal axes of the conventional cell.", "The remaining notes are on the crystal's structure and ground state.", "r²SCAN puts Cu's and Ag's filled d levels too high, so such a compound's gap is typically 0.6 to 1.1 eV too narrow, and can close."], "caution": "Some of these results are doubtful; see the notes after them.", "values": {"conductivity_W_per_m_K": null}, "structure": {"cell": {"a": 5.797, "c": 11.238}, "sites": [["Ag", "2a", 0, 0, 0], ["Mg", "4d", 0, 0.5, 0.25], ["In", "2b", 0, 0, 0.5], ["S", "8i", 0.2429, 0.2429, 0.3698]], "relaxed_in": "r²SCAN", "starting_structure": "a calculated one from the Alexandria database"}, "ground_state": {"method": "r²SCAN", "program": "dft", "energy_above_hull_meV_per_atom": 15, "magnetic_order": "none"}, "notes_on_the_results": {"notes": ["The conductivity isn't settled, since in displacements as large as thermal motion's at 600 K the cubic forces are 31.3% of the harmonic ones, and we trust force constants of the lattice at rest only up to 30%. Its phonons' widths are on average 5.4% of their frequencies. The fitted force constants give no imaginary phonon.", "The solution itself came to 1.39 W/(m K), as a mean over directions. That and the figures below may be far off, and count as no values. In our tests, crystals that were too anharmonic mostly came out at 0.4 to 0.9 times their measured conductivities, but CuI at 4 times. The force constants were fitted to the forces in 140 randomly displaced supercells, with Born charges found by perturbation theory with r²SCAN.", "By direction, the solution came to 1.58 W/(m K) in the plane of a and b, and 1.01 along c.", "The heat capacity is 1.71 MJ/(m³ K). In displacements as large as classical thermal motion's, the cubic forces are 31% of the harmonic ones. The strongest bonds set that figure, which says little of a loosely held atom. Over all the modes, most of which carry little heat, the phonons' widths are on average 5.4% of their frequencies, and would be 3.2% without four-phonon scattering. Four-phonon collisions make 36% of the scattering of those that carry the heat.", "Half of the heat is carried by phonons below 36 cm⁻¹, and nine tenths below 136, in a spectrum that reaches 390 and whose widest gap runs from 209 to 230. Half is carried by free paths of over 7.5 nm, in modes that hold 1.2% of the heat capacity. Half is carried by phonons that are faster than 2.3 km/s, and half by those that live longer than 4.0 ps. These medians follow whichever modes still carry the heat, so more scattering can raise them.", "By frequency, in steps of 25 cm⁻¹ from zero, the shares of the heat are 33, 21, 5, 9, 18, 5, 2, 1, 0 and 0%, with 5% above 250. By branch, counted from the lowest at each wavevector, the first 6 carry 27, 21, 7, 3, 2 and 4%, and the other 18 together 37%.", "These are the 8 modes with the largest shares of the heat on this mesh of 1,210 wavevectors, each with its number of equivalent wavevectors, its frequency, speed and lifetime, and their joint share: branch 2 at q = (1/11, 0, 0), ×4, 14 cm⁻¹, 2.6 km/s, 88 ps, 6.2%; branch 1 at q = (1/11, 0, 0), ×4, 12 cm⁻¹, 2.3 km/s, 95 ps, 5.3%; branch 1 at q = (1/11, 0, 1/5), ×8, 13 cm⁻¹, 1.7 km/s, 58 ps, 3.2%; branch 2 at q = (1/11, 0, 1/5), ×8, 23 cm⁻¹, 2.5 km/s, 18 ps, 2.3%; branch 1 at q = (1/11, 1/11, 1/5), ×8, 18 cm⁻¹, 1.8 km/s, 36 ps, 2.0%; branch 3 at q = (1/11, 0, 0), ×4, 23 cm⁻¹, 4.2 km/s, 10 ps, 2.0%; branch 2 at q = (1/11, 1/11, 1/5), ×8, 19 cm⁻¹, 2.0 km/s, 27 ps, 1.9%; branch 2 at q = (1/11, 1/11, 0), ×4, 22 cm⁻¹, 2.8 km/s, 26 ps, 1.9%. The modes nearest Γ also stand for the longer waves that the mesh misses, so their shares, and those of the lowest frequencies, depend on the mesh. The four-phonon rates are sampled at random, so the lifetime and share of a mode that is scattered mostly that way can be far off.", "It would be 59% higher without four-phonon scattering, the same with one isotope of each element, and the same by relaxation times, which treat every collision as resisting the flow. Tunnelling between modes gives 17% of it, or 0.23 W/(m K), which is left out of the shares of the heat above. Our own correction for the longest sound waves, which phono3py's mesh samples poorly, gives 10% of the conductivity. In grains of 100 nm, whose walls scatter every phonon, it is 1.12 W/(m K), or 81% as much. Of the heat in those grains, tunnelling aside, half is carried below 79 cm⁻¹ and nine tenths below 151, and the lowest three branches carry 42%. With the bulk crystal's tunnelling, the conductivity within such a grain is 1.29 W/(m K) along a, 1.29 along b and 0.77 along c. Tunnelling isn't calculated again for the mean values without four-phonon scattering, with one isotope of each element and in grains, but is held at 0.23 W/(m K).", "By the fitted force constants, the lowest optical mode at Γ is 58 cm⁻¹, moving the atoms mostly along c, with 61% of its kinetic energy on Ag and 30% on In; and the lowest mode of the waves that double the cell, at q = (1/2, 1/2, 0), is 39 cm⁻¹, moving the atoms mostly perpendicular to c, with 67% of its kinetic energy on Ag, 18% on In and 14% on S. Under 40 cm⁻¹ the fit can be off by tens of cm⁻¹, and can hide a weak instability.", "At 600 K its phonons are strongly damped. Heat then also shifts their frequencies, which is left out, and can change the value by a third or more.", "A separate calculation of its harmonic spectrum, by frozen waves, found no imaginary mode at its own wavevectors."]}, "run_times": {"this_property": ["Drawing of randomly displaced supercells: 1 s on 4 vCPUs (AMD EPYC).", "r²SCAN single point, 80 runs: from 7 s (32 atoms, 12 k-points) to 18 s (24 atoms, 32 k-points) on 16 vCPUs, summing to 15 min.", "r²SCAN single point, 64 runs: from 10 s (24 atoms, 12 k-points) to 26 s (32 atoms, 9 k-points) on 4 vCPUs (AMD EPYC), summing to 20 min.", "r²SCAN DFPT permittivity and Born charges with their ground state (8 atoms, 75 k-points, further k-points of its own for the field's response): 34 s on 4 vCPUs (AMD EPYC).", "phono3py and FourPhonon, phonon Boltzmann transport with three-phonon scattering and randomly sampled four-phonon processes, after a fit of force constants to given forces (8 atoms, 1,210 three-phonon q-points): 2.4 min on 16 vCPUs (Intel Xeon).", "Together these used 5.9 vCPU-hours."]}}